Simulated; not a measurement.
{"formula": "Sr2Ga7Ge", "space_group": "P-4m2", "property": "orbital make-up of the electronic states", "method": {"name": "r²SCAN, with Löwdin's projections of the states", "program": "our DFT code", "known_error": "In our tests on 61 crystals, our DFT code and VASP agreed within 0.05 eV on a centre and 1 point on a share nine times in ten, but another choice of orbitals often changes a share by 10 to 60% of itself, and typically moves a centre by 0.1 eV, or by 0.3 for an early metal's d and 0.7 for a metal's p."}, "notes": ["Our DFT code projects the states on free atoms' orbitals, made orthogonal by Löwdin's method, and our own script averages over energy, so counts and shares are approximate.", "A shell's centre is the mean energy of the middle 80% of its filled states, over all its element's atoms, and its marks are the means around their 10% and 90% points. Its count includes its share of the bonds, so a formally empty shell has one too.", "Energies are from the Fermi level, and states are counted down to −17 eV. A shell may have gaps between its marks, so its centre is a mean and needn't be a level. Weight in a distant band can pull a mark far out, and the centre too.", "Densities of states are of both spins, and are converged to about 5%, except beside narrow peaks and in dips. Those at the Fermi level are averaged over about 0.1 eV, so beside a steep edge they take in its tail.", "The rest of the states lies in shells that aren't named, such as most elements' outer s, or in no orbital, as between the atoms. Most metals' empty p shells aren't projected on, so their neighbours' counts and shares take in part of that weight.", "The empty d shell of Sr is projected on for the shares, and not for the counts.", "The d shell of Sr is wide enough to take in part of the neighbours' states, so its weight at the Fermi level can be too high."], "values": {"filled_shells": {"Ga 4s": {"electrons_per_atom": 1.1, "centre_eV": -6.71, "lower_mark_eV": -10.2, "upper_mark_eV": -2.4}, "Ga 4p": {"electrons_per_atom": 2.3, "centre_eV": -3.56, "lower_mark_eV": -8.6, "upper_mark_eV": -0.9}, "Ge 4s": {"electrons_per_atom": 1.4, "centre_eV": -8.31, "lower_mark_eV": -11.2, "upper_mark_eV": -2.2}, "Ge 4p": {"electrons_per_atom": 2.7, "centre_eV": -3.61, "lower_mark_eV": -8.1, "upper_mark_eV": -1.0}}, "states_at_the_fermi_level_per_eV_per_atom": 0.2, "mean_states_per_eV_per_atom_in_ranges_from_the_fermi_level": {"−1.5 to 0 eV": 0.3, "−0.3 to 0 eV": 0.22, "0 to 0.3 eV": 0.23, "0 to 1.5 eV": 0.37}, "shares_at_the_fermi_level_percent": {"Ga 4p": 57, "Ga 4s": 14, "Sr 4d": 12, "Ge 4p": 10, "Ge 4s": 3, "the rest": 4}, "states_at_the_fermi_level_per_eV_per_atom_of_its_element": {"Sr 4d": 0.13, "Ga 4s": 0.039, "Ga 4p": 0.16, "Ge 4s": 0.068, "Ge 4p": 0.19}}, "structure": {"cell": {"a": 4.499, "c": 10.479}, "sites": [["Sr", "2g", 0, 0.5, 0.2509], ["Ga", "1a", 0, 0, 0], ["Ga", "1b", 0.5, 0.5, 0], ["Ga", "1c", 0.5, 0.5, 0.5], ["Ga", "2g", 0, 0.5, 0.6294], ["Ga", "2g", 0, 0.5, 0.8689], ["Ge", "1d", 0, 0, 0.5]], "relaxed_in": "r²SCAN", "starting_structure": "a calculated one from the Alexandria database"}, "ground_state": {"method": "r²SCAN", "program": "our DFT code", "energy_above_hull_meV_per_atom": 25, "magnetic_order": "none"}, "notes_on_the_results": {"notes": ["Within 1.5 eV of the Fermi level the density of states, per eV and atom and averaged over about 0.1 eV, is highest (0.61) at +1.20 eV. Within 1.5 eV of the Fermi level it is lowest (0.20) at the Fermi level."]}, "run_times": {"this_property": ["Our DFT code, r²SCAN single point with density of states, 2 runs (10 atoms, 256 k-points, 1,575-point k-mesh for the density of states): 29 to 32 s each on 16 vCPUs (AMD EPYC).", "Of these, the runs added for the analysis of the shells (methods run: r²SCAN) used 7.7 vCPU-minutes.", "Of these, the runs added for the analysis of the Fermi level (methods run: r²SCAN) used 8.5 vCPU-minutes.", "A calculation may also rest on runs that weren't added for it."]}}